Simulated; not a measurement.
{"material": "Pnma Ir₂Si(010) on Fm-3m CoSi₂(110)", "family": "joints between two conductors", "design": {"substrate": "CoSi2", "film": "Ir2Si", "fit": 1}, "method": "One abrupt interface between two stoichiometric slabs in vacuum, at 0 K, with the film strained to the substrate. Indices are on the axes of each space group's standard setting. Each crystal was relaxed beforehand in r²SCAN+rVV10 in VASP. The learned potential PET-MAD ranked its faces and endings, and with D3 chose the arrangement, and but for magnetic metals and some other magnets set the film's thinning and inner displacements and each slab's far face, which DFT holds as they are. r²SCAN+rVV10 in our DFT code (PAW, 480 eV, dipole correction) relaxed up to 6 Å on each side of the interface, and the same atoms of each slab alone, for up to three pairs of endings. The values are those of the pair with the highest work of separation less the cost of its two cuts, which is the potential's less what the bare slabs gain in DFT.", "check_against_measurements": {"summary": "The works were compared with published values for 30 pairs. The 6 pairs of solid elements, whose values rest on estimated surface energies, were 0.27 J/m² off (root mean square), but the 24 of a metal on a carbide, nitride or boride, mostly measured as liquid drops and then raised by 28% (the median by which the solid metals' calculated surface energies exceed their liquids' measured surface tensions), were 1.3 J/m² too high on average, and their differences hardly beat predicting none (1.15 against 1.26 J/m²). The work functions of 41 faces, nearly all of elements, were 0.31 eV off, and 0.11 eV too low on average. Works between other compounds, and the distance, are unchecked. About a fifth of the library was added after this comparison: most of its magnets, ordered alloys and semimetals, every crystal of over 24 atoms, and those with Pr, Nd or a noble gas.", "properties": {"work of separation": {"bar": "missed, with an error in a change of 1.18 J/m², against a bar of 0.45 and 1.44 for predicting no change", "least_change_taken_as_resolved": "1.45 J/m²"}, "contact potential": {"bar": "missed, with an error in a change of 0.41 eV, against a bar of 0.30 and 0.82 for predicting no change", "least_change_taken_as_resolved": "0.45 eV"}}}, "warnings": ["Nothing tests how far the two crystals would react in time, or whether this interface could be grown. Other faces, endings or oxygen contents can give very different values."], "substrate": {"formula": "CoSi2", "space_group": "Fm-3m", "lattice_lengths_A": [5.308, 5.308, 5.308], "face": "(110)", "cells_in_the_ending": 1, "outer_planes_before_relaxing": "CoSi₂, CoSi₂ at 1.9 Å", "on_the_relaxed_bare_face": "each element's outermost atom lies at a depth of 0.0 Å for Co and 0.1 Å for Si", "bare_work_function_eV": 5.02}, "film": {"formula": "Ir2Si", "space_group": "Pnma", "lattice_lengths_A": [5.265, 3.976, 7.646], "face": "(010)", "cells_in_the_ending": 1, "outer_planes_before_relaxing": "Ir₄Si₂, Ir₄Si₂ at 2.0 Å", "on_the_relaxed_bare_face": "each element's outermost atom lies at a depth of 0.0 Å for Si and 0.1 Å for Ir", "note": "The lattice lengths are the unstrained crystal's, and the bare levels the strained film's.", "bare_work_function_eV": 5.24}, "fit": "1 cell of Ir₂Si(010) on 2 of CoSi₂(110), with [100] along [001], in 39.8 Å² and 78 atoms; the film is strained by +0.8% and −1.8% in the plane and +0.7% along its normal", "values": {"work_of_separation_J_per_m2": 4.46, "shortest_distance_across_A": 2.32, "contact_potential_eV": 0.23}, "standard_errors": {}, "definitions": {"work_of_separation_J_per_m2": "The energy to part the interface into two relaxed slabs, with the film still strained.", "shortest_distance_across_A": "The shortest distance between an atom of the substrate and one of the film.", "contact_potential_eV": "The film's work function less the substrate's, on the bare faces that join."}, "search": ["the learned potential PET-MAD, with D3's dispersion, relaxed 32 placings, and has a work of separation of 4.49 J/m² for this one", "CoSi₂ ends, before relaxing and in one cell of its face, in CoSi₂, CoSi₂ at 1.9 Å", "Ir₂Si ends, before relaxing and in one cell of its face, in Ir₄Si₂, Ir₄Si₂ at 2.0 Å"], "other_endings": [], "bonding": "shortest distance across 2.32 Å (Ir–Si, the film's atom first); contacts within 1.17 times their covalent radii and 0.7 Å of both atoms' shortest: Ir–Si 15.1 per nm² at 2.32–2.71 Å, Si–Co 5.0 per nm² at 2.36–2.42 Å, Si–Si 5.0 per nm² at 2.45–2.53 Å, Ir–Co 12.5 per nm² at 2.60–2.90 Å", "structure": {"cell_A": [[0.0, 5.308, 0.0], [-7.507, 0.0, 0.0], [0.0, 0.0, 38.4]], "symbols": "Co Si Si Co Si Si Co Si Si Co Si Si Co Si Si Co Si Si Co Si Si Co Si Si Co Si Si Co Si Si Co Si Si Co Si Si Co Si Si Co Si Si Ir Ir Ir Ir Si Si Ir Ir Ir Ir Si Si Ir Ir Ir Ir Si Si Ir Ir Ir Ir Si Si Ir Ir Ir Ir Si Si Ir Ir Ir Ir Si Si", "substrate_atoms": 42, "positions_from_the_learned_potential_A": [[-3.76, 0.0, 7.57], [-1.88, 1.28, 7.64], [-1.88, 4.03, 7.63], [-1.88, 2.66, 9.44], [-3.75, 3.99, 9.41], [-3.75, 1.32, 9.41], [-3.76, 0.0, 11.28], [-1.88, 1.33, 11.31], [-1.88, 3.99, 11.31], [-1.88, 2.65, 13.16], [-3.75, 3.98, 13.16], [-3.75, 1.33, 13.16], [-3.77, 0.0, 15.02], [-1.87, 1.31, 15.0], [-1.88, 4.01, 15.0], [-1.88, 2.65, 16.84], [-3.74, 3.97, 16.89], [-3.74, 1.3, 16.86], [-3.69, 5.16, 18.8], [-1.98, 1.28, 18.62], [-1.72, 3.82, 18.72], [-0.0, 0.0, 7.57], [-5.63, 1.28, 7.64], [-5.63, 4.03, 7.63], [-5.63, 2.66, 9.44], [-0.0, 3.99, 9.41], [-7.51, 1.32, 9.41], [-0.0, 0.0, 11.28], [-5.63, 1.33, 11.31], [-5.63, 3.99, 11.31], [-5.63, 2.65, 13.16], [0.0, 3.98, 13.16], [0.0, 1.33, 13.16], [-7.5, 5.3, 15.05], [-5.64, 1.34, 15.04], [-5.62, 3.97, 15.04], [-5.64, 2.66, 16.97], [-7.5, 4.02, 16.91], [-7.5, 1.33, 16.91], [-0.02, 0.19, 18.9], [-5.44, 1.29, 18.7], [-5.72, 4.04, 18.72], [-5.0, 5.08, 30.71], [-5.74, 2.42, 30.71], [-0.3, 0.51, 30.74], [-2.94, 3.17, 30.74], [-2.81, 0.73, 30.83], [-0.43, 3.38, 30.83], [-1.95, 4.86, 28.78], [-1.29, 2.2, 28.77], [-6.75, 4.1, 28.76], [-3.99, 1.45, 28.76], [-4.24, 3.87, 28.82], [-6.51, 1.21, 28.82], [-5.02, 5.11, 26.81], [-5.73, 2.46, 26.81], [-0.28, 0.54, 26.79], [-2.96, 3.19, 26.79], [-2.74, 0.76, 26.78], [-0.5, 3.41, 26.78], [-1.99, 4.84, 24.79], [-1.28, 2.2, 24.82], [-6.7, 4.1, 24.81], [-4.03, 1.46, 24.79], [-4.25, 3.88, 24.78], [-6.48, 1.22, 24.82], [-5.02, 5.09, 22.78], [-5.73, 2.43, 22.82], [-0.31, 0.57, 22.86], [-2.93, 3.18, 22.77], [-2.76, 0.79, 22.78], [-0.53, 3.43, 22.84], [-1.94, 4.91, 20.78], [-1.26, 2.22, 20.61], [-6.74, 4.11, 20.93], [-4.07, 1.52, 20.77], [-4.23, 3.91, 20.73], [-6.57, 1.23, 20.86]], "relaxed_positions_A": [[-3.76, 0.0, 7.57], [-1.88, 1.28, 7.64], [-1.88, 4.03, 7.63], [-1.88, 2.66, 9.44], [-3.75, 3.99, 9.41], [-3.75, 1.32, 9.41], [-3.76, 0.0, 11.28], [-1.88, 1.33, 11.31], [-1.88, 3.99, 11.31], [-1.88, 2.65, 13.16], [-3.75, 3.98, 13.16], [-3.75, 1.33, 13.16], [-3.77, -0.0, 15.03], [-1.87, 1.31, 15.01], [-1.88, 4.0, 15.02], [-1.89, 2.65, 16.88], [-3.75, 3.98, 16.9], [-3.75, 1.3, 16.86], [-3.71, 5.17, 18.83], [-2.01, 1.29, 18.67], [-1.73, 3.83, 18.73], [-0.0, 0.0, 7.57], [-5.63, 1.28, 7.64], [-5.63, 4.03, 7.63], [-5.63, 2.66, 9.44], [-0.0, 3.99, 9.41], [-7.51, 1.32, 9.41], [-0.0, 0.0, 11.28], [-5.63, 1.33, 11.31], [-5.63, 3.99, 11.31], [-5.63, 2.65, 13.16], [0.0, 3.98, 13.16], [0.0, 1.33, 13.16], [-7.5, 5.31, 15.05], [-5.64, 1.34, 15.05], [-5.63, 3.97, 15.05], [-5.65, 2.67, 16.98], [-7.51, 4.04, 16.93], [-7.51, 1.32, 16.91], [-0.02, 0.22, 18.94], [-5.44, 1.31, 18.72], [-5.73, 4.05, 18.74], [-4.99, 5.09, 30.77], [-5.73, 2.44, 30.77], [-0.29, 0.52, 30.79], [-2.92, 3.18, 30.79], [-2.79, 0.75, 30.88], [-0.42, 3.4, 30.88], [-1.93, 4.87, 28.83], [-1.28, 2.22, 28.83], [-6.74, 4.12, 28.81], [-3.98, 1.46, 28.81], [-4.22, 3.88, 28.87], [-6.5, 1.23, 28.87], [-5.01, 5.13, 26.87], [-5.71, 2.47, 26.86], [-0.26, 0.55, 26.84], [-2.95, 3.21, 26.84], [-2.72, 0.77, 26.84], [-0.49, 3.42, 26.84], [-1.98, 4.85, 24.84], [-1.25, 2.21, 24.86], [-6.67, 4.12, 24.87], [-4.03, 1.46, 24.85], [-4.24, 3.87, 24.81], [-6.46, 1.23, 24.85], [-4.97, 5.1, 22.81], [-5.72, 2.45, 22.86], [-0.31, 0.58, 22.88], [-2.9, 3.19, 22.8], [-2.74, 0.81, 22.82], [-0.51, 3.47, 22.88], [-1.92, 4.92, 20.79], [-1.22, 2.25, 20.63], [-6.71, 4.12, 20.96], [-4.05, 1.55, 20.79], [-4.21, 3.91, 20.76], [-6.54, 1.24, 20.9]], "largest_force_eV_per_A": 0.036}, "run_times": ["structure search with the learned potential PET-MAD and D3 (78 atoms): 124 s on 16 vCPUs (AMD EPYC).", "r²SCAN+rVV10 relaxation of a slab in our DFT code, 3 runs (36 to 78 atoms): 31 to 224 s each on 16 vCPUs (AMD EPYC, Intel Xeon).", "r²SCAN+rVV10 single point of a slab in our DFT code, 3 runs (36 to 78 atoms): 20 to 90 s each on 16 vCPUs (AMD EPYC)."]}